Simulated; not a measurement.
{"formula": "NiRh4", "space_group": "I4/m", "property": "barrier to an atom's migration", "of": {"atom": "Rh", "mechanism": "vacancy", "path": "the easiest that leads in all three directions"}, "method": {"name": "r²SCAN in a supercell, on paths from nudged elastic bands in the learned potential PET-OMat", "program": "The DFT code, with UPET 0.3.1 and ASE 3.30 for the paths", "known_error": ""}, "notes": ["The barrier is the least energy, above the lowest form of one isolated vacancy, at which the hops that were found join into one network in three directions. The energy to make the vacancy, its binding to other defects, and zero-point motion are left out.", "The supercell has 80 atoms and repeats every 11.3 Å, with the crystal's lattice held. The vacancy is neutral, since the crystal is a metal.", "For the vacancy and the saddle, DFT's energy is that of a structure which the potential relaxed and DFT didn't, since DFT's forces on it were already small. Only hops between Rh's own sites were tried, though in an alloy a path through another element's may be lower.", "Each energy has its own size correction, for the strain between the defect and its periodic copies, which the potential finds in a cell of 320 atoms.", "The search follows a limited number of forms and hops, and can miss a lower path.", "Fixed settings of the search for hops, unless a run says otherwise: BFGS relaxes the defect's forms to 0.015 eV/Å or for 150 steps, whichever comes first. Each hop is first relaxed halfway along, in up to 5 of the roomiest ways past the atoms in between. Only hops that may bear on a barrier, and a few more, get a band, by one of those ways. Another way gets one only if its middle lies below that band's top, so a lower way can be missed. A band starts with 5 to 9 images between its ends, and has springs of 1 eV/Å² and the improved tangent. FIRE moves it to 0.3 eV/Å or for 25 steps, and then, with its top image climbing and looser limits for the others, to 0.04 eV/Å or for 80 steps. A band that passes a resting place is split there. A top image that hasn't settled is then moved on its own, by BFGS. A hop is given up if its ends relax to other places, if over 0.12 eV/Å is left on its top image, or if an atom jumps over 2.2 Å between images. In a larger cell BFGS relaxes each form and saddle to 0.01 eV/Å or for 110 steps, with a saddle kept from moving along its unstable mode, or along its band if none is found. It counts as lost there if its fastest atom's distance to one of its 4 nearest neighbours changes by over 0.3 Å. Any band still running 120 minutes into the search is stopped, and so is any relaxation at 180 minutes.", "Fixed settings of the denser bands in PET-OMat: up to 12 hops that still have no saddle, and may decide the easiest path or the barrier that was asked for, get such bands from two starts, and keep the lower. Those have 7 to 35 images between their ends, whatever number the run has set, and springs of 5 eV/Å². FIRE moves them whole for up to 250 steps, and only then do their top images climb, by BFGS. They are given up 220 minutes into the search, and in this potential the search's other two limits on time are 180 minutes longer than usual.", "Fixed settings of DFT's correction of a hop: it takes up to 10 quasi-Newton steps, which start from the potential's force constants and move no atom over 0.2 Å. They end once the next is predicted to change the energy by under 0.02 eV, or 0.06 after the last that is allowed, and that change is added. A saddle whose first forces reach 0.15 eV/Å (rms) is also tested by a step off it, if any step is left.", "The remaining notes are on the crystal's structure and ground state.", "r²SCAN can give a metal moments that are too large, or that the real one lacks, and can choose the wrong order."], "caution": "Some of these results are doubtful; see the notes after them.", "values": {"barrier_in_all_three_directions_eV": 1.47, "hops_calculated_in_DFT": [{"between": "two Rh sites", "length_Å": 2.64, "direction": "along ⟨120⟩", "saddle_above_the_lowest_form_eV": 1.46}, {"between": "two Rh sites", "length_Å": 2.63, "saddle_above_the_lowest_form_eV": 1.47}], "neighbours_of_the_moving_atom": {"at_the_limiting_saddle": "2 Ni at 2.43 Å and 6 Rh at 2.45 to 2.85 Å", "nearest_other_atom_there": "Rh at 3.45 Å", "nearest_Ni_there_had_they_not_moved": "2.30 Å", "nearest_Ni_when_it_is_on_its_lattice_site": "3 at 2.65 Å"}, "size_correction_in_the_barrier_eV": 0.01, "by_the_learned_potential_alone": {"barrier_in_all_three_directions_eV": 1.47, "energies_along_the_limiting_hop_without_size_correction_eV": [0.0, 0.39, 1.1, 1.46, 1.18, 0.45, 0.0], "limiting_hop_bows_by_Å": 0.0}}, "structure": {"cell": {"a": 5.938, "c": 3.744}, "sites": [["Ni", "2a", 0, 0, 0], ["Rh", "8h", 0.2023, 0.3984, 0]], "relaxed_in": "r²SCAN", "starting_structure": "a calculated one from the Alexandria database"}, "ground_state": {"method": "r²SCAN", "program": "dft", "energy_above_hull_meV_per_atom": 26, "magnetic_order": "ferromagnetic"}, "notes_on_the_results": {"notes": ["The potential's own figures, the neighbours at the saddle and the size corrections come from structures that the learned potential PET-OMat relaxed and DFT didn't. The potential was trained on PBE.", "The supercell's net moment is 28.4 μB with the vacancy at rest, and 29.7 at the saddle, where the moving Rh has 0.6. Each was started from one pattern of spins, and other states of the spins or orbitals, which weren't searched, could shift the barrier.", "On the potential's vacancy and saddle, r²SCAN found forces of 0.05 eV/Å (rms), for which the change from relaxing, under 0.02 eV, was only estimated.", "Of 7 candidate hops, the potential has a finished band for 4. The search dropped 2 of the 7 beforehand, for lying over about 5 eV halfway or for sliding to another resting place. With no correction for the cell's size, it has the limiting hop's top at 1.46 eV. The lowest hops that this calculation left to the potential are one of 2.67 Å, with its top at 1.68 eV; one of 2.69 Å along ⟨120⟩, at 2.04 eV. Those with no finished band include one of 3.74 Å in the ab plane, whose roughly relaxed middle lies at 4.88 eV.", "The easiest path takes 1.47 eV, by a calculation that rests partly on structures which only the potential relaxed.", "To the potential this lattice is squeezed, with a mean pressure of 4.9 GPa, which can shift its own values. PET-OMat takes no spins as input, and learned mostly from parallel ones.", "In the supercell the potential has 1.46 eV for the saddle that limits its own easiest path, and on the same structures, with no atom moved, a second potential, MACE-MPA-0, has 1.34 eV."]}, "run_times": {"this_property": ["The learned potential PET-OMat, relaxations and nudged elastic bands for a vacancy's hops, then single points of the smaller cell in MACE-MPA-0 (79 atoms, at least 4 paths, minima and saddles relaxed again with 319 atoms): 1.9 min on 16 vCPUs (Intel Xeon).", "The learned potential PET-OMat, finite-difference Hessian to precondition DFT's steps, 3 runs (79 atoms): 41 to 57 s each on 4 vCPUs (AMD EPYC), summing to 2.6 min.", "r²SCAN single point, 4 runs (79 atoms, 4×4×4 k-mesh, spin-polarised): 4.6 to 16 min each on 16 vCPUs, summing to 39 min.", "Together these used 11 vCPU-hours."]}}